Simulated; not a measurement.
{"formula": "Ba2Pt3AuGe4", "space_group": "P-4m2", "property": "orbital make-up of the electronic states", "method": {"name": "r²SCAN, with Löwdin's projections of the states", "program": "our DFT code", "known_error": "In our tests on 61 crystals, our DFT code and VASP agreed within 0.05 eV on a centre and 1 point on a share nine times in ten, but another choice of orbitals often changes a share by 10 to 60% of itself, and typically moves a centre by 0.1 eV, or by 0.3 for an early metal's d and 0.7 for a metal's p."}, "notes": ["Our DFT code projects the states on free atoms' orbitals, made orthogonal by Löwdin's method, and our own script averages over energy, so counts and shares are approximate.", "A shell's centre is the mean energy of the middle 80% of its filled states, over all its element's atoms, and its marks are the means around their 10% and 90% points. Its count includes its share of the bonds, so a formally empty shell has one too.", "Energies are from the Fermi level, and states are counted down to −12 eV, or −17 for Ba 5p, Ge 4s and Ge 4p. A shell may have gaps between its marks, so its centre is a mean and needn't be a level. Weight in a distant band can pull a mark far out, and the centre too.", "Densities of states are of both spins, and are converged to about 5%, except beside narrow peaks and in dips. Those at the Fermi level are averaged over about 0.1 eV, so beside a steep edge they take in its tail.", "The rest of the states lies in shells that aren't named, such as most elements' outer s, or in no orbital, as between the atoms. Most metals' empty p shells aren't projected on, so their neighbours' counts and shares take in part of that weight.", "The empty d shell of Ba is projected on for the shares, and not for the counts.", "The d shell of Ba is wide enough to take in part of the neighbours' states, so its weight at the Fermi level can be too high.", "These states are calculated without spin–orbit coupling, which would split Au 5d, Ba 5p and Pt 5d."], "values": {"filled_shells": {"Ba 5p": {"electrons_per_atom": 6.0, "centre_eV": -13.15, "lower_mark_eV": -13.4, "upper_mark_eV": -11.3}, "Pt 5d": {"electrons_per_atom": 9.1, "centre_eV": -3.42, "lower_mark_eV": -5.1, "upper_mark_eV": -1.7}, "Au 5d": {"electrons_per_atom": 9.6, "centre_eV": -5.06, "lower_mark_eV": -6.1, "upper_mark_eV": -3.4}, "Ge 4s": {"electrons_per_atom": 1.6, "centre_eV": -8.59, "lower_mark_eV": -10.5, "upper_mark_eV": -2.3}, "Ge 4p": {"electrons_per_atom": 3.0, "centre_eV": -3.27, "lower_mark_eV": -6.9, "upper_mark_eV": -0.4}}, "states_at_the_fermi_level_per_eV_per_atom": 0.49, "mean_states_per_eV_per_atom_in_ranges_from_the_fermi_level": {"−1.5 to 0 eV": 0.53, "−0.3 to 0 eV": 0.48, "0 to 0.3 eV": 0.46, "0 to 1.5 eV": 0.39}, "shares_at_the_fermi_level_percent": {"Ge 4p": 46, "Ba 5d": 21, "Pt 5d": 19, "Ge 4s": 3, "Au 5d": 3, "the rest": 7}, "states_at_the_fermi_level_per_eV_per_atom_of_its_element": {"Ba 5d": 0.51, "Pt 5d": 0.31, "Au 5d": 0.16, "Ge 4s": 0.041, "Ge 4p": 0.56}}, "structure": {"cell": {"a": 4.57, "c": 10.179}, "sites": [["Ba", "2g", 0, 0.5, 0.2544], ["Pt", "1a", 0, 0, 0], ["Pt", "2g", 0, 0.5, 0.616], ["Au", "1b", 0.5, 0.5, 0], ["Ge", "1c", 0.5, 0.5, 0.5], ["Ge", "1d", 0, 0, 0.5], ["Ge", "2g", 0, 0.5, 0.8727]], "relaxed_in": "r²SCAN", "starting_structure": "a calculated one from the Alexandria database"}, "ground_state": {"method": "r²SCAN", "program": "our DFT code", "energy_above_hull_meV_per_atom": 42, "magnetic_order": "none"}, "notes_on_the_results": {"notes": ["Within 1.5 eV of the Fermi level the density of states, per eV and atom and averaged over about 0.1 eV, is highest (0.58) at −1.25 eV. It stays above half of that from −2.03 to +1.28 eV, which reaches beyond those 1.5 eV. Within 1.5 eV of the Fermi level it is lowest (0.25) at +1.40 eV."]}, "run_times": {"this_property": ["Our DFT code, r²SCAN single point with density of states, 2 runs (10 atoms, 256 k-points, 1,575-point k-mesh for the density of states): 33 to 36 s each on 16 vCPUs (AMD EPYC).", "Of these, the runs added for the analysis of the shells (methods run: r²SCAN) used 9.6 vCPU-minutes.", "Of these, the runs added for the analysis of the Fermi level (methods run: r²SCAN) used 8.8 vCPU-minutes.", "A calculation may also rest on runs that weren't added for it."]}}